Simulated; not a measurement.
{"film": "amorphous In–Ga–Zn oxide (In:Ga:Zn = 3:2:1)", "defect": "one added H", "method": "Plane-wave PAW DFT in VASP 6.6.1, with the potentials In_d, Ga_d_GW, Zn, O and H, at 450 eV, in a periodic amorphous cell of about 72 metal atoms, made self-consistent at the one k-point (¼, ¼, ¼). Each run begins with a rough one in PBEsol, which in a charged cell gives a BRMIX warning, as it starts from neutral atoms. Every run is a single point at a structure that r²SCAN relaxed in our DFT code, in a cell that a learned potential had quenched. A defect's structure is a minimum from a search about one site. It needn't be the lowest there, nor its charge the stable one. The cell has one defect for about 100 O, and a uniform background cancels any charge. Its O are matched to the perfect film's by the least movement, which also names any vacant site, and a distance from the defect is from the nearest of that site and its H. r²SCAN and LAK are meta-GGAs, and HSE06 is a screened hybrid. A shift is a core electron's binding energy, as XPS sees it, less its element's mean in the perfect cell. An initial-state shift has no hole, and is that of the depth of r²SCAN's 1s level, for the metals too. A shift with the hole comes from the cost in total energy of taking an electron from one atom's O 1s, In 3d, Ga 2p or Zn 2p shell and out of the cell, while the valence electrons relax, without spin, and the atoms and the other core electrons are held. That cost less the 1s level's depth is set against its mean over eight O, or two atoms of that metal, drawn at random from the perfect cell, and the difference is added to the initial-state shift. A defect's cell is aligned with the perfect one on the levels of the half of the atoms that lie furthest from the defect. The atoms described are any hydroxyl's O, the nearest metal to any H on metal and, where electrons are trapped, the nearby metal or pair of metals whose spheres gain most s electrons in r²SCAN. Beside an H, those must also match the metals that hold the electrons in our DFT code. If that leaves no O or no metal, the most changed one is added, which is that within 4 Å whose 1s level the defect moves most, up or down. In, Ga and Zn count as bonded to O within 2.65, 2.35 and 2.5 Å, and to H within 2.45, 2.2 and 2.25, and H to O within 1.3.", "film's_making": "The film is modelled by 8 cubic, periodic and stoichiometric cells of 174 atoms, with no surface and no hydrogen of their own. A learned potential cooled each from a melt, at 10 K/ps from 1,900 to 700 K, at no pressure. r²SCAN relaxed the cells to zero pressure, though a cube keeps a shear stress of about 1 GPa, and aged them: it put a vacancy (neutral, and +2) or a proton at each O, or a hydride beside each metal atom, relaxed, undid that and relaxed again, and kept any form that was over 0.04 eV lower with no O–O or metal–metal bond. A wider search can still find lower ones. A sputtered or ALD film isn't made so, and its structure may differ.", "known_errors": "An initial-state shift can have the wrong sign beside a defect: in our first 450 or so defects, r²SCAN's hole added 0.4 to 1.0 eV at a hydroxyl, and took 0.3 to 1.0 eV from a metal with trapped electrons, 0.2 ± 0.1 from a hydride's metal and 0.1 ± 0.2 from an O beside a vacancy. Beside a charged defect that was alone, with no free carriers, the shifts would be roughly 0.2 eV higher for each positive charge and lower for each negative one, which can be 100% of them, and that isn't added. The few drawn atoms leave the zero of the shifts with a hole unsure by about 0.04 eV, or 8% of a shift of 0.5 eV. In five defects' cells, a cutoff of 600 eV or four k-points moved r²SCAN's shifts by at most 0.01 eV, or 2% of their mean size. Between gases, such shifts were within about 5% of those of PySCF with all electrons, though each metal had only two or three gases. No larger cell was tried, and no second code has repeated a film.", "lab_check": "Against hydroxyls' measured O 1s shifts in eight crystalline hydroxides and oxyhydroxides, r²SCAN's were 14% (0.16 eV) off on average, mostly too small, which passes our bar of 25%. LAK's and HSE06's were 12% off. In amorphous InGaZnO₄, ZnGa₂O₄ and ZnAl₂O₄, seven separations of O 1s from a metal's line, less the same in that metal's own oxide, were 92% (0.23 eV) off in r²SCAN, which misses that bar, though the sources themselves scatter by 0.1 to 0.3 eV. The shifts of metal–metal bonds in GaSe and InSe had the right sign and were 33% too small, but are too few for a test. No shift at a vacancy or a hydride was checked.", "series": "XPS shifts: added H atoms in amorphous In–Ga–Zn oxide (In:Ga:Zn = 3:2:1)", "cell": {"name": "cell 6, site 150", "atoms_with_no_defect": "In36 Ga24 Zn12 O102", "side_Å": 13.09, "film's_density_g/cm³": 6.15}, "charge": "−1", "hydrogen_is": "H on metal", "atoms_within_4_Å_of_the_defect_or_described_below,_by_their_numbers_in_this_cell,_xyz_in_Å": "H 174: 0.00 0.00 0.00; In 34: 1.66 -0.37 0.73; In 7: -0.28 1.66 -0.87; Zn 64: -0.90 -2.08 0.35; O 93: 1.01 -2.18 -0.37; O 86: -0.17 -1.24 2.11; O 91: 1.56 1.93 0.38; O 94: -1.76 1.77 0.69; O 88: 0.84 0.49 -2.43; In 5: -1.71 0.23 2.05; O 150: -2.45 -0.99 0.47; O 128: -1.94 0.68 -2.01; Ga 59: -3.19 -0.09 -0.92; Ga 49: 0.95 -2.36 -2.21; O 98: 2.34 -0.51 2.71; O 72: 3.74 0.00 0.54; In 29: -0.88 0.20 -3.68; O 137: -0.50 -1.94 -3.33; O 103: -0.75 1.17 3.69; O 81: -0.58 3.55 -1.69", "about_this_form": ["This form came from a search for H on metal, which usually isn't the lowest at this charge: in r²SCAN a hydroxyl beside a metal–metal bond is often lower."], "atoms": [{"line": "O 1s of atom 86", "is": "the most changed O within 4 Å", "neighbours_(and_how_many_O_each_metal_has)": "Zn at 2.02 Å (4 O), Zn at 2.08 Å (4 O), In at 2.13 Å (5 O), In at 2.44 Å (6 O), In at 2.45 Å (5 O)", "from_the_defect_Å": 2.45, "in_the_perfect_film": "Zn at 2.06 Å (4 O), Zn at 2.12 Å (4 O), In at 2.13 Å (5 O), In at 2.28 Å (5 O), In at 2.51 Å (6 O)", "moved_from_there_Å": 0.15, "initial-state_shift_in_r²SCAN_eV": -0.3, "of_which_the_change_from_the_perfect_film_eV": -0.2, "shift_with_the_hole_eV": {"r²SCAN": -0.44, "LAK": -0.49, "HSE06": -0.46}}, {"line": "In 3d of atom 34", "is": "the nearest metal to an H on metal", "neighbours": "O at 2.09, 2.12, 2.21, 2.33 and 2.45 Å; H at 1.85 Å; nearest metal Zn at 3.10 Å", "from_the_defect_Å": 1.85, "in_the_perfect_film": "O at 2.07, 2.07, 2.12, 2.15 and 2.28 Å; nearest metal Zn at 3.17 Å", "moved_from_there_Å": 0.2, "initial-state_shift_in_r²SCAN_eV": 0.49, "of_which_the_change_from_the_perfect_film_eV": 0.37, "shift_with_the_hole_eV": {"r²SCAN": 0.33, "LAK": 0.33, "HSE06": 0.33}}], "other_atoms_within_4_Å": {"columns": "the atom (and its neighbours), its distance from the defect in Å, its initial-state shift in r²SCAN, and the change in that from the perfect film, in eV", "rows": ["In 7 (5 O and 1 H, was 5 O) 1.89 -0.01 -0.08", "Zn 64 (4 O) 2.29 0.40 0.09", "O 93 (In2GaZn, was InGaZn) 2.43 0.56 0.17", "O 91 (In2GaZn, was In2Ga) 2.51 0.07 -0.16", "O 94 (In3) 2.59 -0.40 -0.07", "O 88 (In2Ga) 2.62 -0.28 -0.15", "In 5 (5 O) 2.68 -0.17 0.00", "O 150 (InGaZn) 2.68 -0.23 0.00", "O 128 (In2Ga) 2.87 -0.20 -0.17", "Ga 59 (4 O) 3.32 -0.08 0.08", "Ga 49 (4 O) 3.37 0.27 0.31", "O 98 (In4) 3.61 0.09 0.08", "O 72 (In2Ga) 3.78 -0.10 0.06", "In 29 (5 O) 3.79 0.06 -0.18", "O 137 (InGa2) 3.89 0.25 -0.15", "O 103 (In4) 3.95 0.09 0.01", "O 81 (In2Ga) 3.97 0.01 -0.09"]}, "initial-state_shifts_in_r²SCAN_of_the_cell's_102_O": {"mean_change_from_the_perfect_film_of_the_12_within_4_Å_eV": -0.06, "greatest_eV": {"here": 0.89, "at_the_same_sites_in_the_perfect_film": 0.77}, "number_over_+0.8_eV": {"here": 1, "at_the_same_sites_in_the_perfect_film": 0}}, "rough_addition_to_the_shifts_beside_the_defect_if_it_were_alone,_with_no_background_or_free_carriers,_as_a_point_charge_in_the_film's_calculated_static_permittivity_eV": -0.18, "mean_seconds_for_one_hole_on_16_vCPUs,_with_the_last_two_starting_from_r²SCAN's_orbitals": {"the start in PBEsol": 266, "r²SCAN": 428, "LAK": 583, "HSE06": 2968}, "run_times": ["r²SCAN ground state, with core levels and field gradients, in VASP, 2 runs (174 to 175 atoms): 463 to 574 s each on 16 vCPUs (Intel Xeon).", "single points with a core hole in r²SCAN, then LAK, then HSE06, in VASP, 2 runs (175 atoms): 3,900 to 4,593 s each on 16 vCPUs (AMD EPYC).", "LAK ground state, with core levels and field gradients, in VASP (175 atoms): 1,076 s on 16 vCPUs (AMD EPYC).", "HSE06 ground state, with core levels and field gradients, in VASP (175 atoms): 2,898 s on 16 vCPUs (AMD EPYC)."]}